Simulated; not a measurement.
{"formula": "AgIn(SO4)2", "space_group": "C2/m", "property": "band gap", "method": {"name": "HSE06, without phonons or spin–orbit coupling, but for the values that name the coupling", "program": "dft"}, "notes": ["Coordinates of k are in the reciprocal axes of the conventional cell."], "values": {"band_gap_eV": 4.31, "gap_type": "indirect", "valence_top_at": "zone-boundary point k = (0.5, 0.5, 0)", "conduction_bottom_at": "Γ", "least_direct_gap_eV": 4.56, "least_direct_gap_at": "Γ", "band_gap_with_spin_orbit_eV": 4.26}, "structure": {"cell": {"a": 8.226, "b": 5.336, "c": 7.407, "beta": 89.82}, "sites": [["Ag", "2a", 0, 0, 0], ["In", "2c", 0, 0, 0.5], ["S", "4i", 0.359, 0, 0.2761], ["O", "4i", 0.2519, 0, 0.4375], ["O", "4i", 0.2747, 0, 0.1057], ["O", "8j", 0.0336, 0.2733, 0.711]], "relaxed_in": "r²SCAN", "starting_structure": "a calculated one, made by putting other elements into a structure from the Materials Project or the Crystallography Open Database and relaxing it with the learned potential PET-OMat"}, "ground_state": {"method": "r²SCAN", "program": "dft", "energy_above_hull_meV_per_atom": 4, "band_gap_eV": 2.9, "magnetic_order": "none"}, "notes_on_the_results": {"notes": ["The gap with spin–orbit coupling is HSE06's, less the 0.05 eV that the coupling takes from the gap in r²SCAN on this structure."], "on_the_method": {"known_error": "In our tests on crystals other than halides to which it gave 4 to 6 eV, HSE06 missed 14 measured band gaps by 0.4 eV on average, nearly always too narrow, and 28 edges of absorption by as much, either way."}}, "run_times": {"this_property": ["HSE06 single point with band energies (12 atoms, 63 k-points, bands at 6 k-points): 19 s on 16 vCPUs (AMD EPYC).", "r²SCAN+SOC single point with band energies (12 atoms, 63 k-points, with a search for the band edges over many further k-points): 15 s on 16 vCPUs (AMD EPYC).", "Together these used 9.1 vCPU-minutes.", "Of these, the runs added for a study of the band edges with spin–orbit coupling (methods run: r²SCAN+SOC) used 4.0 vCPU-minutes.", "A calculation may also rest on runs that weren't added for it."]}}